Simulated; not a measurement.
{"formula": "BaPt2SnBi", "space_group": "P2_1/m", "property": "plasma frequency and Fermi velocity", "method": {"name": "r²SCAN+rVV10", "program": "The DFT code and BoltzTraP2 26.3.1", "known_error": "In our tests on 28 metals, its plasma frequencies missed the measured ones by 13% in the median and were mostly too high, most of all in the magnets Fe and FeSn, at 1.7 and 2.6 times the measured."}, "notes": ["BoltzTraP2 interpolated the bands from 1700 irreducible k-points. The sums over the Fermi surface are at 300 K, without spin–orbit coupling. The plasma frequency is Drude's, unscreened. All electrons are taken to have one mean free path λ, which isn't calculated. Correlations that make electrons heavier are left out."], "structure": {"cell": {"a": 4.844, "b": 4.77, "c": 10.774, "beta": 91.86}, "sites": [["Ba", "2e", 0.235, 0.25, 0.2476], ["Pt", "2e", 0.2591, 0.25, 0.6145], ["Pt", "2e", 0.821, 0.25, 0.0047], ["Sn", "2e", 0.7514, 0.25, 0.5005], ["Bi", "2e", 0.3035, 0.25, 0.8761]], "relaxed_in": "r²SCAN+rVV10", "starting_structure": "a calculated one from the Open Quantum Materials Database"}, "values": {"plasma_frequency_eV": 4.27, "rms_fermi_velocity_1e5_m_per_s": 6.28, "resistivity_times_mean_free_path_1e-16_ohm_m2": 17.7, "lowest_plasma_frequency_eV": 3.43, "highest_plasma_frequency_eV": 4.7, "resistivity_times_mean_free_path_along_best_axis_1e-16_ohm_m2": 14.5, "resistivity_times_mean_free_path_along_worst_axis_1e-16_ohm_m2": 30.1}, "ground_state": {"method": "r²SCAN+rVV10", "program": "dft", "energy_above_hull_meV_per_atom": 11, "magnetic_order": "none"}, "notes_on_the_results": {"notes": ["The plasma frequency is 4.70 eV along b, 4.57 along a and 3.43 along c, with a root mean square of 4.27. On their own k-mesh, these sums have 0.44 states per eV and atom at the Fermi level.", "The resistivity times λ is 14.5 × 10⁻¹⁶ Ω m² along b, 14.9 normal to the bc plane and 30.1 along c, with a harmonic mean of 17.7.", "The remaining notes are on the crystal's structure and ground state.", "The crystal lies 11 meV per atom above another structure of this formula, one from OQMD in space group P2_1/m too but with its atoms arranged differently."]}, "run_times": {"this_property": ["r²SCAN+rVV10 single point with band energies, 8 runs (10 atoms, 168 k-points): from 13 s (bands at 88 k-points) to 31 s (bands at 850 k-points) on 16 vCPUs, summing to 2.9 min.", "BoltzTraP2, band interpolation and Boltzmann transport, 4 runs (10 atoms, 6 bands): from 4 s (88 irreducible k-points) to 13 s (1,700 irreducible k-points) on 4 vCPUs (Intel Xeon), summing to 28 s.", "Together these used 49 vCPU-minutes."]}}